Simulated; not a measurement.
{"formula": "CdSe", "space_group": "F-43m", "property": "the elastic constants, and the bulk, shear and Young's moduli, in HSE06", "method": {"name": "small strains in HSE06, starting from the crystal as relaxed in HSE06", "program": "dft", "run_in": "HSE06", "as_run": ["The DFT code strained the relaxed crystal in HSE06. Its stresses are corrected for a coarse k-mesh by runs of r²SCAN."], "in_general": "The crystal is relaxed in HSE06, with D3 dispersion if its ground state is in HSE06+D3 or has layers, chains or molecules, and strained slightly along each independent direction, in its magnetic order. Each cell's atoms are relaxed on a coarse k-mesh, and r²SCAN's change of stress on a fine one corrects for that, except in magnetic, correlated or nearly gapless insulators. The moduli are Hill's means at 0 K. The DFT code relaxes the crystal and each strained cell's atoms, and gives the stresses. Our own scripts combine them and fit the constants."}, "notes": ["The DFT code strained the relaxed crystal in HSE06. Its stresses are corrected for a coarse k-mesh by runs of r²SCAN."], "values": {"bulk_modulus_in_HSE06_in_GPa": 50, "shear_modulus_in_HSE06_in_GPa": 17, "Young's_modulus_in_HSE06_in_GPa": 45}, "structure": {"cell": {"a": 6.145}, "sites": [["Cd", "4a", 0, 0, 0], ["Se", "4c", 0.25, 0.25, 0.25]], "relaxed_in": "HSE06", "starting_structure": "a calculated one from the Materials Project"}, "notes_on_the_results": {"notes": ["Elastic constants in GPa (atoms relaxed under strains of about 1%): C₁₁ = 63.1, C₁₂ = 43.8, C₄₄ = 23.8.", "A polycrystal, by Hill's mean: bulk modulus 50.2 GPa, shear modulus 16.5 GPa, Young's modulus 44.7 GPa, Poisson's ratio 0.35.", "Held at the hybrid's lattice and not its own, and with its atoms relaxed, r²SCAN gives a bulk modulus of 50.2 GPa and a shear modulus of 15.4 GPa."]}, "run_times": {"this_calculation": ["r²SCAN relaxation in a fixed cell for the elastic constants, 3 runs (2 atoms, 7×7×7 k-mesh): from 4 s (1 step) to 7 s (3 steps) on 4 vCPUs (AMD EPYC), summing to 17 s.", "HSE06 relaxation in a fixed cell for the elastic constants, 2 runs (2 atoms, 5×5×5 k-mesh, 2 steps): 7 to 13 s each on 16 vCPUs (AMD EPYC).", "r²SCAN single point for the elastic constants, 4 runs (2 atoms): from 3 s (5×5×5 k-mesh) to 4 s (7×7×7 k-mesh) on 4 vCPUs (AMD EPYC), summing to 14 s.", "Together these used 7.4 vCPU-minutes."]}}